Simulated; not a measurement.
{"formula": "HoMnO3", "space_group": "P6_3cm", "property": "effective masses", "method": {"name": "r²SCAN+U without spin–orbit coupling or phonons, as the bare bands' conductivity masses, averaged over each edge's carriers at 300 K", "program": "Our DFT code and BoltzTraP2 26.3.1"}, "notes": ["A carrier's mass is the harmonic mean over directions.", "The distance to the next band is the least at one k-point, among the states within 0.1 eV of the edge.", "The masses are averaged over magnetic domains.", "A density-of-states mass is that of one band with both spins which would hold as many carriers.", "Real 4f levels, which are left out, can lie within the gap, and then take the place of a band edge.", "The moments are held in their order, which a real crystal may have lost at 300 K. Another order, even of nearly the same energy, can halve or double a heavy mass.", "These masses can depend strongly on the U, and with the same U two codes differed by a quarter in one of our tests. Real carriers in such a crystal may hop as small polarons, which are left out.", "The remaining notes are on the crystal's structure and ground state.", "Ho is calculated as trivalent, with its 4f electrons held in the core, so their moment and levels are left out. Its PAW file is pslibrary's, regenerated with an added f projector that was set by agreement with VASP.", "In our tests on oxides, the gap in r²SCAN with a U missed measured ones by 0.5 eV on average, and was about as often too wide as too narrow.", "r²SCAN+U can choose the wrong magnetic order, or give one to a crystal that really has none."], "caution": "Some of these results are doubtful; see the notes after them.", "structure": {"cell": {"a": 6.103, "c": 11.412}, "sites": [["Ho", "2a", 0, 0, 0], ["Ho", "4b", "1/3", "2/3", 0.0455], ["Mn", "6c", 0.3336, 0, 0.2759], ["O", "2a", 0, 0, 0.3001], ["O", "4b", "1/3", "2/3", 0.2553], ["O", "6c", 0.3054, 0, 0.1122], ["O", "6c", 0.3606, 0, 0.4394]], "relaxed_in": "r²SCAN+U (U = 1.7 eV on Mn)", "starting_structure": "a measured one from the Crystallography Open Database"}, "values": {"electron_mass_mₑ": 1.0, "electron_masses_by_direction_mₑ": {"in the ab plane": 0.7, "along c": 12}, "electron_density_of_states_mass_mₑ": 1.0, "effective_density_of_conduction_states_at_300_K_per_cm3": 2.6e+19, "conduction_bottom_at": "Γ", "distance_to_the_next_conduction_band_of_its_spin_eV": 0.0, "distance_to_the_conduction_bottom_of_the_other_spin_eV": 0.61, "hole_mass_mₑ": 6.2, "hole_masses_by_direction_mₑ": {"in the ab plane": 4.6, "along c": 19}, "hole_density_of_states_mass_mₑ": 5.6, "effective_density_of_valence_states_at_300_K_per_cm3": 3.3e+20, "valence_top_at": "Γ", "distance_to_the_next_valence_band_of_its_spin_eV": 0.0, "distance_to_the_valence_top_of_the_other_spin_eV": 0.47}, "ground_state": {"method": "r²SCAN+U", "program": "our DFT code", "energy_above_hull_meV_per_atom": 0, "magnetic_order_without_4f_moments": "ferrimagnetic", "kind_of_order_is_decided_in_this_method": false}, "notes_on_the_results": {"notes": ["The gap of these bands, 1.32 eV, is well under HSE06's, 2.62, but HSE06 can overstate the gaps of such compounds, so either may be the nearer.", "The remaining notes are on the crystal's structure and ground state.", "The magnetic order is undecided, since the lowest states are too close to rank with confidence.", "The gap depends on the order: in r²SCAN+U and on the same k-points, another state, with opposed spins and no net moment, has a gap that is 0.06 eV wider."], "on_the_method": {"known_error": "We have no test on magnets or on bands as narrow as its holes', whose masses depend strongly on the functional and the U, and whose real carriers often hop as small polarons."}}, "run_times": {"this_property": ["Our DFT code, r²SCAN+U single point with band energies, 8 runs (30 atoms, 320 k-points, spin-polarised): from 74 s (bands at 1 k-point) to 3.5 min (bands at 160 k-points) on 16 vCPUs (AMD EPYC), summing to 21 min.", "BoltzTraP2, band interpolation and Boltzmann transport (30 atoms, 8 bands, 248 irreducible k-points): 5 s on 4 vCPUs (AMD EPYC).", "Together these used 5.5 vCPU-hours."]}}